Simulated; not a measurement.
{"formula": "Ce3BeCrS7", "space_group": "P6_3", "property": "surface energy and band edges", "of": {"face": "(1 0 -1 1)", "terminations": ["S, with Be at 0.08 Å, half a plane of S at 0.34 Å, S at 0.44 Å and Ce at 0.75 Å beneath it as cut", "S, with half a plane of S at 0.26 Å and Cr at 0.81 Å beneath it as cut"]}, "method": {"name": "r²SCAN on a slab", "program": "dft", "known_error": "Magnets with a gap are untested, and on ten faces of other crystals ionisation energies were on average 0.8 eV too low in r²SCAN and 0.4 eV off in HSE06, and up to 1.7 and 1.1 too low."}, "notes": ["The slab was started in the crystal's magnetic order, and no other was tried at the face.", "Its f electrons can settle in other orbitals than the crystal's, which isn't checked directly. In our tests that moved a metal's surface energy by about 0.1 J/m², and made an oxide's far too high.", "The band edges given are the crystal's own.", "The surface stress is rough: in our test on one face of a metal, it went from 0.8 to 1.9 N/m with the mesh and the thickness.", "The moments are sizes, for each element's outermost atoms, however deep those lie. Each is within a sphere whose radius is about 0.4 of its atom's shortest bond, so a change in that bond at the face changes the value by that alone.", "The cut isn't flat, but goes round some atoms.", "The slab's two sides differ, so its energy and stress are their means, and any pair of numbers is in the order of the terminations.", "The slab's atoms weren't shaken in DFT, so any distortion that orders the orbitals at the face may have been missed. In our tests with a U on six faces whose ions have a choice of orbitals, shaking lowered two surface energies, by 12 and 23%.", "The slab is bare and stoichiometric. A learned potential (PET-OMat) chose its cut and starting positions, from which r²SCAN relaxed it, with its middle held. A reconstruction may have been missed.", "The remaining notes are on the crystal's structure and ground state.", "r²SCAN leaves the 4f electron of trivalent Ce at the Fermi level, which can make an insulator a metal. A partly filled 4f shell has several states in r²SCAN, and a calculation can end in one that is up to 0.1 eV per atom above the lowest.", "Beside the open 4f shell of trivalent Ce, Eu or Yb, the gap in r²SCAN usually opens at the 4f levels, and was 4 to 8 times too narrow in our tests on five oxides.", "r²SCAN can choose the wrong magnetic order, or give one to a crystal that really has none."], "caution": "Some of these results are doubtful; see the notes after them.", "values": {"mean_surface_energy_J_per_m2": 0.59, "ionisation_energy_eV": [4.61, 5.25], "electron_affinity_eV": [4.33, 4.97], "work_function_eV": [4.54, 5.17], "mean_tensile_surface_stress_averaged_over_directions_N_per_m": 0.6, "outer_atoms_move_out_from_slab_middle_A": [{"S": 0.01}, {"S": -0.37}], "moment_within_spheres_of_topmost_atoms_μB": [{"Ce": 1.01, "Cr": 3.32}, {"Ce": 0.76, "Cr": 2.56}], "their_moment_within_spheres_in_the_crystal_μB": [{"Ce": 0.97, "Cr": 2.71}, {"Ce": 0.97, "Cr": 2.62}]}, "structure": {"cell": {"a": 10.032, "c": 5.989}, "sites": [["Ce", "6c", 0.1442, 0.3905, 0], ["Be", "2b", "1/3", "2/3", 0.4126], ["Cr", "2a", 0, 0, 0.309], ["S", "2b", "1/3", "2/3", 0.7639], ["S", "6c", 0.0829, 0.2185, 0.5622], ["S", "6c", 0.1093, 0.5889, 0.2836]], "relaxed_in": "r²SCAN", "starting_structure": "a calculated one from the Materials Project", "slab": {"atoms": 120, "thickness_A": 24.7, "surface_cell": {"a": 10.03, "b": 11.68, "gamma": 64.6}}}, "ground_state": {"method": "r²SCAN", "program": "dft", "energy_above_hull_meV_per_atom": 23, "magnetic_order": "ferrimagnetic", "kind_of_order_is_decided_in_this_method": false}, "notes_on_the_results": {"notes": ["Those differ slightly, which adds to the error of any difference between the runs, and can by itself fail a check.", "The slab has next to no gap. That may be because its faces have states of their own or charge passes between them, but also because its d or f electrons have filled other orbitals than in the crystal, so all its values are doubtful.", "A calculation of the band edges in HSE06 failed.", "The cut breaks 7.6 Ce–S (2.94 to 3.03 Å), 2.8 Cr–S (2.42 to 2.45 Å) and 1.9 Be–S (2.10 to 2.11 Å) bonds per nm², besides 4.7 Ce–S (3.69 to 3.70 Å) and 0.9 Cr–Cr (3.00 Å) contacts, for the two new faces together.", "The remaining notes are on the crystal's structure and ground state.", "The magnetic order is undecided, since the lowest states are too close to rank with confidence.", "In its magnetic order, a distortion shifts atoms by up to 0.01 Å, which is averaged out in the structure that is given."]}, "run_times": {"this_property": ["The learned potential PET-OMat, first guess at the structure, which DFT may not use (24 atoms): 11 s on 4 vCPUs (AMD EPYC).", "The learned potential PET-OMat, screening and relaxations of candidate slabs, 5 runs: from 73 s (at most 96 atoms, 1 face) to 4.8 min (at most 96 atoms, 12 faces) on 16 vCPUs, summing to 13 min.", "r²SCAN single point, 20 runs (spin-polarised): from 81 s (24 atoms, 60 k-points) to 26 min (144 atoms, 9 k-points, cell with vacuum) on 16 vCPUs, summing to 2.7 h.", "r²SCAN single point, 8 runs (spin-polarised): from 9.3 min (48 atoms, 240 k-points) to 71 min (144 atoms, 30 k-points, cell with vacuum) on 32 vCPUs, summing to 4.4 h.", "r²SCAN relaxation in a fixed cell, 9 runs (spin-polarised, cell with vacuum): from 3.8 min (48 atoms, 12 k-points, 8 steps) to 41 min (72 atoms, 8 k-points, 12 steps) on 16 vCPUs, summing to 2.1 h.", "r²SCAN relaxation in a fixed cell, 3 runs (16 k-points, spin-polarised, cell with vacuum): from 17 min (96 atoms, 6 steps) to 83 min (144 atoms, 14 steps) on 32 vCPUs, summing to 2.0 h.", "r²SCAN single point with band energies, 2 runs (30 k-points, bands at 14 k-points, spin-polarised, cell with vacuum): 31 min (120 atoms) and 34 min (144 atoms) on 32 vCPUs (AMD EPYC).", "r²SCAN single point with band energies, 2 runs (bands at 22 k-points, spin-polarised, cell with vacuum): 10 min (72 atoms, 15 k-points) and 14 min (96 atoms, 10 k-points) on 16 vCPUs (AMD EPYC).", "HSE06 single point with band energies, with its SCF unconverged, 2 runs (24 atoms, 16 k-points, bands at 3 k-points, spin-polarised): 2.0 to 2.8 min each on 16 vCPUs (AMD EPYC).", "PBEsol+U single point, with its SCF unconverged, 2 runs (24 atoms, 9 k-points, spin-polarised): 6.6 to 8.8 min each on 4 vCPUs (AMD EPYC).", "PBEsol+U single point (24 atoms, 9 k-points, spin-polarised): 9.2 min on 16 vCPUs (AMD EPYC).", "PBEsol+U single point (24 atoms, 9 k-points, spin-polarised): 37 s on 4 vCPUs (AMD EPYC).", "PBEsol+U search for the lowest filling of the orbitals (24 atoms, 9 k-points, spin-polarised, light settings): 7.9 min on 4 vCPUs (AMD EPYC).", "HSE06 single point with band energies (24 atoms, 16 k-points, bands at 3 k-points, spin-polarised): 22 min on 32 vCPUs (AMD EPYC).", "r²SCAN single point with band energies (24 atoms, 16 k-points, bands at 1 k-point, spin-polarised): 11 min on 4 vCPUs (AMD EPYC).", "r²SCAN single point with band energies (24 atoms, 36 k-points, bands at 1 k-point, spin-polarised): 6.3 min on 16 vCPUs (AMD EPYC).", "HSE06 single point, with its SCF unconverged, 4 runs (72 atoms, spin-polarised, cell with vacuum): from 33 min (3 k-points) to 56 min (4 k-points) on 32 vCPUs (Intel Xeon), summing to 3.0 h.", "HSE06 single point, with its SCF unconverged, 2 runs (48 atoms, 6 k-points, spin-polarised, cell with vacuum): 18 to 25 min each on 16 vCPUs (AMD EPYC).", "r²SCAN relaxation in a fixed cell, with its SCF unconverged, 2 runs (72 atoms, 28 k-points, spin-polarised, cell with vacuum): 2.8 to 4.3 h each on 16 vCPUs (AMD EPYC).", "r²SCAN relaxation in a fixed cell, out of memory (72 atoms, 28 k-points, spin-polarised, cell with vacuum): 6 s on 32 vCPUs (Intel Xeon).", "r²SCAN single point, with its SCF unconverged, 3 runs (spin-polarised): from 15 min (24 atoms, 396 k-points) to 68 min (72 atoms, 36 k-points, cell with vacuum) on 16 vCPUs (AMD EPYC), summing to 98 min.", "r²SCAN single point, 3 runs (spin-polarised): from 25 min (24 atoms, 396 k-points) to 2.2 h (72 atoms, 9 k-points, cell with vacuum) on 32 vCPUs (AMD EPYC), summing to 4.5 h.", "r²SCAN single point (24 atoms, 54 k-points, spin-polarised): 9.3 min on 16 vCPUs (AMD EPYC).", "Together these used 740 vCPU-hours.", "These runs were for 7 cuts of its faces together."]}}